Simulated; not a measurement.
{"formula": "In2VF6", "space_group": "P2_1/c", "property": "effective masses", "method": {"name": "r²SCAN+U without spin–orbit coupling or phonons, as the bare bands' conductivity masses, averaged over each edge's carriers at 300 K", "program": "The DFT code and BoltzTraP2 26.3.1", "known_error": "We have no test on magnets, whose masses depend strongly on the functional and the U."}, "notes": ["A carrier's mass is the harmonic mean over directions.", "The distance to the next band is the least at one k-point, among the states within 0.1 eV of the edge.", "Spin–orbit coupling on its heavy atoms can change the masses markedly.", "The moments are held in their order, which a real crystal may have lost at 300 K. Another order, even of nearly the same energy, can halve or double a heavy mass.", "These masses can depend strongly on the U, and with the same U two codes differed by a quarter in one of our tests. Real carriers in such a crystal may hop as small polarons, which are left out.", "The remaining notes are on the crystal's structure and ground state.", "A non-collinear magnetic order, of which none was calculated, may be lower.", "In our tests on five chlorides and bromides, the gap in r²SCAN with a U was up to 1.5 eV too narrow. We have tested no fluoride, whose gap may be several eV too narrow.", "r²SCAN+U can choose the wrong magnetic order, or give one to a crystal that really has none."], "caution": "Some of these results are doubtful; see the notes after them.", "values": {"electron_mass_mₑ": 1.8, "electron_masses_by_direction_mₑ": {"at 5° from the normal to the ab plane": 0.69, "at 5° from a": 5.4, "along b": 16}, "electron_density_of_states_mass_mₑ": 3.8, "effective_density_of_conduction_states_at_300_K_per_cm3": 1.9e+20, "distance_to_the_next_conduction_band_of_its_spin_eV": 0.02, "hole_mass_mₑ": 1.3, "hole_masses_by_direction_mₑ": {"normal to the ab plane": 0.54, "along a": 4.9, "along b": 5.0}, "hole_density_of_states_mass_mₑ": 3.3, "effective_density_of_valence_states_at_300_K_per_cm3": 1.5e+20, "distance_to_the_next_valence_band_of_its_spin_eV": 0.03}, "structure": {"cell": {"a": 5.887, "b": 7.628, "c": 8.678, "beta": 127.94}, "sites": [["In", "4e", 0.2167, 0.0357, 0.7164], ["V", "2a", 0, 0, 0], ["F", "4e", 0.0546, 0.6392, 0.7038], ["F", "4e", 0.2526, 0.175, 0.1871], ["F", "4e", 0.3312, 0.5965, 0.5166]], "relaxed_in": "r²SCAN+U (U = 1 eV on V)", "starting_structure": "a calculated one from the Alexandria database"}, "ground_state": {"method": "r²SCAN+U", "program": "dft", "energy_above_hull_meV_per_atom": 95, "magnetic_order": "antiferromagnetic"}, "notes_on_the_results": {"notes": ["The gap of these bands, 0.45 eV, is well under HSE06's, 0.93, but HSE06 can overstate the gaps of such compounds, so either may be the nearer.", "The real crystal may be a metal, without these band edges.", "The magnetic cell is twice as large as the crystal's primitive cell. That folds the bands, so the next band can be the same one, brought from another wavevector."]}, "run_times": {"this_property": ["r²SCAN+U single point with band energies, 7 runs (36 atoms, 80 k-points, spin-polarised): from 45 s (bands at 2 k-points) to 8.4 min (bands at 320 k-points) on 16 vCPUs (AMD EPYC), summing to 33 min.", "BoltzTraP2, band interpolation and Boltzmann transport (36 atoms, 12 bands, 648 irreducible k-points): 25 s on 4 vCPUs (AMD EPYC).", "Together these used 8.7 vCPU-hours."]}}